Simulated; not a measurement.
{"formula": "K2SrCu(NO2)6", "space_group": "Fmmm", "property": "surface energy and band edges", "of": {"face": "(0 0 1)", "terminations": ["N, with 2 O at 0.16 Å beneath it as cut", "2 O, with SrCuN4O4 at 1.07 Å beneath it as cut"]}, "method": {"name": "r²SCAN on a slab, with HSE06 for the band edges that are marked so", "program": "dft", "known_error": "Magnets with a gap are untested, and on ten faces of other crystals ionisation energies were on average 0.8 eV too low in r²SCAN and 0.4 eV off in HSE06, and up to 1.7 and 1.1 too low."}, "notes": ["The slab was started in the crystal's magnetic order, and no other was tried at the face.", "The moments are sizes, for each element's outermost atoms, however deep those lie. Each is within a sphere whose radius is about 0.4 of its atom's shortest bond, so a change in that bond at the face changes the value by that alone.", "The cut breaks 14.8 K–O (3.09 to 3.13 Å), 3.7 Sr–O (2.69 Å) and 1.9 Cu–N (2.32 Å) bonds per nm², for the two new faces together.", "The slab's two sides differ, so its energy and stress are their means, and any pair of numbers is in the order of the terminations.", "The slab's atoms weren't shaken in DFT, so any distortion that orders the orbitals at the face may have been missed. In our tests with a U on six faces whose ions have a choice of orbitals, shaking lowered two surface energies, by 12 and 23%.", "The slab is bare and stoichiometric. A learned potential (PET-OMat) chose its cut and starting positions, from which r²SCAN relaxed it, with its middle held. A reconstruction may have been missed.", "The remaining notes are on the crystal's structure and ground state.", "r²SCAN can choose the wrong magnetic order, or give one to a crystal that really has none."], "caution": "The crystal's structure or ground state is in some doubt; see the notes after the results.", "structure": {"cell": {"a": 10.367, "b": 10.401, "c": 10.905}, "sites": [["K", "8f", 0.25, 0.25, 0.25], ["Sr", "4a", 0, 0, 0], ["Cu", "4b", 0, 0, 0.5], ["N", "8g", 0.3042, 0, 0], ["N", "8h", 0, 0.3044, 0], ["N", "8i", 0, 0, 0.2876], ["O", "16m", 0, 0.1022, 0.2268], ["O", "16n", 0.2424, 0, 0.0977], ["O", "16o", 0.1028, 0.2428, 0]], "relaxed_in": "r²SCAN", "starting_structure": "a measured one from the Crystallography Open Database", "slab": {"atoms": 132, "thickness_A": 16.4, "surface_cell": {"a": 10.4, "b": 10.37, "gamma": 90.0}}}, "values": {"mean_surface_energy_J_per_m2": 0.25, "ionisation_energy_eV": [5.18, 5.35], "electron_affinity_eV": [4.38, 4.55], "ionisation_energy_hse06_eV": [6.48, 6.56], "electron_affinity_hse06_eV": [3.64, 3.72], "mean_tensile_surface_stress_averaged_over_directions_N_per_m": 0.4, "outer_atoms_move_out_from_slab_middle_A": [{"N": 0.04}, {"O": -0.01}], "moment_within_spheres_of_topmost_atoms_μB": [{"Cu": 0.56}, {"Cu": 0.53}], "their_moment_within_spheres_in_the_crystal_μB": [{"Cu": 0.56}, {"Cu": 0.56}]}, "ground_state": {"method": "r²SCAN", "program": "dft", "energy_above_hull_meV_per_atom": 141, "magnetic_order": "antiferromagnetic"}, "notes_on_the_results": {"notes": ["The remaining notes are on the crystal's structure and ground state.", "The spins lie 7.3 Å or more apart and hardly couple, so they would be paramagnetic at all but the lowest temperatures.", "Without a U, the gap in r²SCAN of a compound with moments on an open d shell can be several times too narrow."]}, "run_times": {"this_property": ["The learned potential PET-OMat, first guess at the structure, which DFT may not use (44 atoms): 9 s on 4 vCPUs (AMD EPYC).", "The learned potential PET-OMat, screening and relaxations of candidate slabs, 4 runs: from 4.0 min (at most 96 atoms, 1 face) to 14 min (at most 200 atoms, 5 faces) on 16 vCPUs, summing to 30 min.", "r²SCAN single point, 18 runs (spin-polarised): from 28 s (44 atoms, 63 k-points) to 3.5 min (132 atoms, 9 k-points, cell with vacuum) on 16 vCPUs (Intel Xeon), summing to 29 min.", "r²SCAN relaxation in a fixed cell, 8 runs (9 k-points, spin-polarised, cell with vacuum): from 66 s (44 atoms, 6 steps) to 5.7 min (132 atoms, 6 steps) on 16 vCPUs (Intel Xeon), summing to 26 min.", "r²SCAN single point with band energies, 6 runs (spin-polarised): from 18 s (44 atoms, 16 k-points, bands at 1 k-point) to 5.8 min (132 atoms, 9 k-points, bands at 12 k-points, cell with vacuum) on 16 vCPUs, summing to 17 min.", "HSE06 single point with band energies (44 atoms, 16 k-points, bands at 3 k-points, spin-polarised): 61 s on 32 vCPUs (Intel Xeon).", "HSE06 single point, 4 runs (spin-polarised, cell with vacuum): from 6.3 min (44 atoms, 9 k-points) to 10 min (88 atoms, 4 k-points) on 16 vCPUs (Intel Xeon), summing to 32 min.", "Together these used 36 vCPU-hours.", "These runs were for 4 cuts of its faces together."]}}